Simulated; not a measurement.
{"formula": "Gd2Mo3O12", "space_group": "Pba2", "property": "vacancy", "of": {"defect": "Gd vacancy", "charge": 0}, "method": {"name": "r²SCAN supercell, relaxed in a fixed cell", "program": "dft", "known_error": "In 25 pure metals the vacancy's energy was 0.3 eV from the measured one on average and up to 1.1 eV off, and five vacancies other than O's in compounds with a gap were 0.2 to 1.1 eV too low; no alloy or metallic compound was checked, and of magnetic compounds only two oxides, whose O vacancies were 0.3 and 0.9 eV too high."}, "notes": ["Only the neutral defect was calculated, though in a crystal with a gap a charged one may cost less.", "An element's sites are numbered in the order in which the structure lists them.", "The remaining notes are on the crystal's structure and ground state.", "A real form can lie above another if it is made at high pressure or temperature. DFT can also misrank two forms, as r²SCAN puts rutile above anatase, and hcp Co above bcc.", "In a wide-gap oxide of Ti, V, Nb, Ta, Mo or W, the gap in r²SCAN is typically 0 to 15% below the measured edge of absorption, by our tests.", "r²SCAN can choose the wrong magnetic order, or give one to a crystal that really has none."], "caution": "The crystal's structure or ground state is in some doubt; see the notes after the results.", "values": {"formation_energy_with_its_atom_put_in_its_element_eV": null, "element_as": null, "change_of_net_moment_muB": null}, "structure": {"cell": {"a": 10.443, "b": 10.404, "c": 10.712}, "sites": [["Gd", "4c", 0.0049, 0.1889, 0], ["Gd", "4c", 0.1886, 0.4924, 0.4744], ["Mo", "4c", 0.0123, 0.2056, 0.3808], ["Mo", "4c", 0.2069, 0.5031, 0.0944], ["Mo", "4c", 0.2426, 0.7419, 0.7376], ["O", "4c", 0.0058, 0.6288, 0.4261], ["O", "4c", 0.0108, 0.1924, 0.2178], ["O", "4c", 0.117, 0.384, 0.0178], ["O", "4c", 0.125, 0.8165, 0.8308], ["O", "4c", 0.1282, 0.9934, 0.0464], ["O", "4c", 0.1121, 0.8859, 0.4461], ["O", "4c", 0.1442, 0.1696, 0.8371], ["O", "4c", 0.1544, 0.6587, 0.057], ["O", "4c", 0.1644, 0.1568, 0.4323], ["O", "4c", 0.1709, 0.623, 0.6439], ["O", "4c", 0.1822, 0.3548, 0.6393], ["O", "4c", 0.1959, 0.4775, 0.2559]], "relaxed_in": "r²SCAN", "starting_structure": "a measured one from the Crystallography Open Database"}, "ground_state": {"method": "r²SCAN", "program": "dft", "energy_above_hull_meV_per_atom": 9, "magnetic_order": "antiferromagnetic", "kind_of_order_is_decided_in_this_method": false}, "notes_on_the_results": {"notes": ["Its energy isn't settled. Of the 34 atoms over 5.1 Å away, it moves 1 by more than the 0.5 Å that is allowed. The largest such move is O's 1.94 Å, so the supercell may be too small for it, or the crystal unstable. With the atom put back, the supercell doesn't return to the crystal's state, but stays 5.84 eV above it. In a supercell of 68 atoms that repeats every 10.4 Å, the calculation gave 13.68 eV for the vacancy on Gd1, against ferromagnetic hcp Gd (space group P6_3/mmc). Relaxed again without the vacancy, the supercell stays 5.84 eV above the undistorted crystal, so the vacancy is set against the undistorted one, with only 0.05 eV taken off for that. The cell's net moment changed by 6.00 μB. A lone vacancy's energy in this crystal may be very different, so nothing here counts as a value. A learned potential (PET-OMat) gave DFT its first guess. 12 further starting structures for DFT, on three of the sites, had a new bond between two of the vacancy's anions. Those gave no clearly lower form.", "The remaining notes are on the crystal's structure and ground state.", "The crystal lies 9 meV per atom above another structure of this formula, a measured one (COD 4002087) in space group C2/c.", "The magnetic order is undecided, since the lowest states are too close to rank with confidence."]}, "run_times": {"this_property": ["The learned potential PET-OMat, relaxations of a supercell with a vacancy (67 atoms, 4 defect positions): 6.6 min on 16 vCPUs (AMD EPYC).", "r²SCAN relaxation in a fixed cell, 23 runs (4 k-points, spin-polarised): from 56 s (67 atoms, 5 steps) to 5.4 min (67 atoms, 41 steps) on 16 vCPUs (AMD EPYC), summing to 68 min.", "r²SCAN single point, 15 runs (spin-polarised): from 31 s (67 atoms, 4 k-points) to 3.2 min (67 atoms, 3×3×3 k-mesh) on 16 vCPUs (AMD EPYC), summing to 25 min.", "Together these used 27 vCPU-hours.", "Its runs, timed or not, include those on the perfect crystal, but not any shared ones behind its element's energy."]}}